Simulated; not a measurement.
{"formula": "K3TlAc2O6", "space_group": "C2/m", "property": "refractive index and optical absorption", "method": {"name": "r²SCAN by independent particles, moved to HSE06's gap, without excitons, local fields, phonons or spin–orbit coupling", "program": "dft", "known_error": "In our tests on 54 crystals with direct gaps over 1.2 eV, it missed the refractive index measured below the gap by 3% on average, while Abbe numbers were about a quarter too high, and absorption near the edge was often only half the measured."}, "notes": ["If p, d or f levels of Tl form a band edge, spin–orbit coupling mixes them, which can brighten a weak or forbidden transition, though not one that parity forbids, and can shrink the spread between polarisations.", "The onsets share the error of HSE06's gap. In our tests on 150 semiconductors to which it gave 1 to 4 eV, HSE06 missed the measured gap by 0.3 eV on average, and was up to about 1 eV too narrow in ionic ones.", "The remaining notes are on the crystal's structure and ground state.", "The gap in r²SCAN is typically 20 to 30% too narrow, by our tests.", "With spin–orbit coupling a gap in r²SCAN is usually too narrow, so it needn't be nearer the real one than the gap without."], "caution": "Some of these results are doubtful; see the notes after them.", "structure": {"cell": {"a": 6.41, "b": 11.115, "c": 6.627, "beta": 108.45}, "sites": [["K", "2a", 0, 0, 0], ["K", "4g", 0, 0.344, 0], ["Tl", "2d", 0, 0.5, 0.5], ["Ac", "4h", 0, 0.1673, 0.5], ["O", "4i", 0.2473, 0, 0.6995], ["O", "8j", 0.225, 0.3416, 0.702]], "relaxed_in": "r²SCAN", "starting_structure": "a calculated one from the Alexandria database"}, "values": {"refractive_index_at_long_wavelengths": 1.93, "electronic_permittivity": 3.74, "refractive_index_at_589_nm": 2.0, "refractive_index_at_589_nm_by_polarisation": {"perpendicular to the ab plane": 1.92, "along a": 2.04, "along b": 2.05}, "birefringence_at_long_wavelengths": 0.103, "birefringence_at_589_nm": 0.124, "abbe_number": 16, "onset_of_direct_absorption_at_1_per_μm_eV": 3.36, "onset_above_band_gap_eV": 0.55, "onset_of_direct_absorption_at_10_per_μm_eV": 3.64, "direct_absorption_at_589_nm_per_μm": 0, "efficiency_of_an_ideal_solar_cell_0.5_μm_thick_by_direct_absorption_percent": 1.7}, "ground_state": {"method": "r²SCAN", "program": "dft", "energy_above_hull_meV_per_atom": 48, "magnetic_order": "none"}, "notes_on_the_results": {"notes": ["Every transition is moved up by 0.95 eV, which makes the least direct gap 2.93 eV, as in HSE06. The band gap in HSE06 is 2.81 eV, and without phonons nothing is absorbed between the two.", "The transition across r²SCAN's least direct gap, at Γ, is forbidden or nearly so: its Kane energy 2|p|²/m is under 0.01 eV. The first transition at that point whose mean Kane energy is 1 eV or more lies 0.42 eV higher.", "Direct absorption that is under 1 per μm, but can still matter in a thick piece, begins at the least direct gap of 2.93 eV.", "Some polarisation reaches 1 per μm at 3.34 eV, and at 3.56 eV all of them do, a spread of 0.22 eV. The first polarisation lies along a and the last perpendicular to the ab plane, 88° apart.", "Up to 10 eV, the mean ε₂, smoothed by 0.1 eV, has peaks of 2.4 at 4.0 eV, 2.0 at 4.6 eV, 3.9 at 5.9 eV and 4.4 at 8.0 eV.", "Sunlight (AM1.5G) offers 3.1 mA/cm² above the band gap of 2.81 eV, of which a film 500 nm thick on a mirror, with no reflection at its front, absorbs 0.7 by direct transitions. With only the radiative loss of a perfect absorber with that gap, a film's efficiency would be 1.7%.", "Spin–orbit coupling, which is left out, narrows the least direct gap by 0.23 eV, and may move the onsets by as much. The Abbe number would be lower, with the edge so near to blue light."]}, "run_times": {"this_property": ["HSE06 single point with band energies (12 atoms, 36 k-points, bands at 6 k-points): 20 s on 16 vCPUs (Intel Xeon).", "r²SCAN single point with independent-particle optics, 2 runs (12 atoms, 100 k-points): 33 s (1 k-point for the optics, 44 empty bands) and 12 min (69 empty bands, k·p interpolation between the k-points) on 4 vCPUs (Intel Xeon).", "Together these used 57 vCPU-minutes."]}}